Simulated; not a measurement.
{"formula": "CaZn2N2", "space_group": "P-3m1", "property": "relaxed structure and ground state", "method": {"name": "MS2", "program": "VASP 6.6.1", "in_general": "The crystal is relaxed with density functional theory in VASP, a plane-wave PAW code, using MS2, a meta-GGA functional, with spin. DFT starts from a learned potential's guess (PET-MAD or PET-OMat) where that lies near the starting structure, and from the starting structure too where the guess goes far. A few collinear magnetic orders are tried wherever a moment survives, and the relaxation keeps the starting symmetry unless such an order lowers it. All this is at 0 K, for perfectly ordered crystals, without zero-point energy, spin–orbit coupling, a Hubbard U or long-range dispersion forces. VASP gives the energies, forces and stresses, and our own optimiser moves the atoms and the cell, with the stress corrected for the finite cutoff. In our tests, runs on one structure settled in states up to 0.17 eV per atom apart, and volumes were up to 8% too small."}, "values": {"volume_Å3_per_atom": 12.18, "density_g_per_cm3": 5.42, "formation_energy_eV_per_atom": -0.386, "band_gap_eV": 0.78, "least_direct_gap_eV": 0.78, "magnetic_order": "none"}, "structure": {"cell": {"a": 3.436, "c": 5.958}, "sites": [["Ca", "1a", 0, 0, 0], ["Zn", "2d", "1/3", "2/3", 0.3638], ["N", "2d", "1/3", "2/3", 0.7403]], "relaxed_in": "MS2", "starting_structure": "a calculated one from the Materials Project", "before_relaxation": {"space_group": "P-3m1", "cell": {"a": 3.446, "c": 5.99}, "sites": [["Ca", "1a", 0, 0, 0], ["Zn", "2d", "1/3", "2/3", 0.362], ["N", "2d", "1/3", "2/3", 0.7384]]}}, "notes_on_the_results": {"notes": ["Relaxed CaZn₂N₂: space group P-3m1, 5 atoms in the primitive cell, 12.18 Å³ per atom, 5.42 g/cm³", "Neighbours: Ca has 6 N at 2.52 Å and 6 Zn at 2.94 Å [CaN₆ octahedron, angles 86 to 94°]. Zn has 4 N (3 at 2.08 and 1 at 2.24 Å), 3 Zn at 2.56 Å and 3 Ca at 2.94 Å [ZnN₄ tetrahedron]. N has 4 Zn (3 at 2.08 and 1 at 2.24 Å) and 3 Ca at 2.52 Å. The shortest Ca–Ca distance is 3.44 Å.", "Formation energy: −0.386 eV per atom, from fcc Ca (space group Fm-3m), hcp Zn (space group P6_3/mmc) and N₂ molecules.", "Magnetism: no moments survive from a start with parallel spins.", "Band gap (MS2): 0.78 eV, direct, at Γ."]}, "run_times": {"this_calculation": ["VASP, MS2 single point, 3 runs (5 atoms): from 62 s (375 k-points) to 97 s (576 k-points) on 4 vCPUs (AMD EPYC), summing to 3.8 min.", "The learned potential PET-OMat, finite-difference Hessian to precondition DFT's relaxation (5 atoms): 8 s on 4 vCPUs (Intel Xeon).", "VASP, MS2 relaxation (5 atoms, 196 k-points, 3 steps): 4.7 min on 4 vCPUs (AMD EPYC).", "VASP, MS2 single point with band energies (5 atoms, 375 k-points, bands at 241 k-points): 4.1 min on 4 vCPUs (AMD EPYC).", "Together these used 51 vCPU-minutes."]}}